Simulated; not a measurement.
{"formula": "Pb2MnO4", "space_group": "P-42_1c", "property": "magnetic ordering temperature, exchange couplings and magnons", "method": {"name": "r²SCAN+U (U = 1.7 eV on Mn) fit to collinear orders' energies, with a classical Monte Carlo", "program": "The DFT code and UppASD 6.0.2", "known_error": "On oxides and fluorides with a U it was mostly too low, and came within a quarter of the measured ordering temperature for 7 of 9 in our first test but only 1 of 11 in a second, where it gave 0.1 to 2 times the measured one, and it was far too high for a ferromagnetic iodide."}, "notes": ["The couplings are from the energies of collinear orders, with the relaxed crystal held. 13 runs were made, in cells of up to 112 atoms. The k-meshes have 6 to 27 points.", "The Curie–Weiss temperature is much rougher than an ordering temperature, and can have the wrong sign where couplings compete.", "With the same couplings, quantum spins S would have mean-field and Curie–Weiss temperatures (S + 1)/S times as large as these classical ones.", "With a U the couplings and magnons may still be too strong. Classical spins order too low, which can hide that in the temperature.", "The values leave out spin–orbit coupling.", "The remaining notes are on the crystal's structure and ground state.", "In our tests on oxides, the gap in r²SCAN with a U missed measured ones by 0.5 eV on average, and was about as often too wide as too narrow.", "r²SCAN+U can choose the wrong magnetic order, or give one to a crystal that really has none."], "caution": "Some of these results are doubtful; see the notes after them.", "values": {"neel_temperature_K": null}, "structure": {"cell": {"a": 12.909, "c": 5.135}, "sites": [["Pb", "8e", 0.0015, 0.3292, 0.2052], ["Pb", "8e", 0.0771, 0.124, 0.7551], ["Mn", "8e", 0.1969, 0.7735, 0.7629], ["O", "8e", 0.0614, 0.7746, 0.9006], ["O", "8e", 0.0862, 0.1889, 0.3444], ["O", "8e", 0.1443, 0.7228, 0.4357], ["O", "8e", 0.1733, 0.2579, 0.9227]], "relaxed_in": "r²SCAN+U (U = 1.7 eV on Mn)", "starting_structure": "a measured one from the Crystallography Open Database"}, "measured": ["The measured magnetic order is antiferromagnetic, non-collinear (quoted by Radaelli and Gurung, arXiv:2501.02947, 2025).", "A real order can be non-collinear, or repeat over a longer distance than any of the few arrangements that are calculated."], "ground_state": {"method": "r²SCAN+U", "program": "dft", "energy_above_hull_meV_per_atom": 4, "magnetic_order": "antiferromagnetic"}, "notes_on_the_results": {"notes": ["The fit is too poor for any of the figures below to be given as a value. Such a misfit comes from couplings of more than two spins, from orbitals that are filled differently in different orders, or from longer couplings than could be fitted.", "They are fitted to E = −Σ J e·e over pairs of unit vectors, so a positive J favours parallel spins. There are 6 couplings, out to 6.6 Å, which take in those of longer bonds. Of the couplings, 4 are too small to tell from none, and taken as none. The fit misses the energies by 0.45 meV per spin, where those energies span 5.2 meV per spin. The spins are Mn 3.0 μB, by the orders' net moments.", "The chief couplings in meV, each with the first atom's number of such neighbours: Mn–Mn +2.16 (2 at 2.92 Å), +0.52 (2 at 5.13 Å).", "All of one atom's couplings add up to: Mn +5.36 meV.", "In the model this order is stable against every small turn, so no spiral, canting or other order lies lower.", "In a classical Monte Carlo (UppASD) it orders at 0.41 K, against 21 K in mean field. Its couplings of over a twentieth of the strongest join the spins only into chains. The Monte Carlo's figure then rests on what little holds the order together, and on the shape of the sample that was simulated, so it isn't given as a value. Whether and where the real crystal orders would also depend on quantum fluctuations and on the anisotropy, which is left out. The Curie–Weiss temperature is +21 K for these classical spins.", "Magnons, by UppASD's linear spin-wave theory without anisotropy: their band is 5.7 meV wide, and a softer mode lies below the long waves, so no speed is given for them."]}, "run_times": {"this_property": ["r²SCAN+U single point, 13 runs (spin-polarised): from 31 s (56 atoms, 12 k-points) to 3.4 min (112 atoms, 3×3×3 k-mesh) on 16 vCPUs, summing to 17 min.", "UppASD, classical Heisenberg Monte Carlo temperature scan with the model's ground state and spin waves (16 spins and 32 couplings per cell, supercells of some thousands of spins): 83 s on 16 vCPUs (AMD EPYC).", "Together these used 4.9 vCPU-hours."]}}